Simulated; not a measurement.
{"pair": "B–Sn", "atomic_numbers": [5, 50], "series": ["Short-range repulsion between B and another atom", "Short-range repulsion between Sn and another atom"], "about": "The energy of two neutral atoms as they're pushed together, over that of the separate atoms in the same method. It sets how an ion scatters and slows in plasma etching, sputtering and implantation. Each value is that of the lowest electronic state found with the nuclei at rest. A real collision can be too fast to stay in that state, and can eject electrons, and in a solid the neighbours change the last few eV.", "method": "All-electron calculations in PySCF, spin-unrestricted, with scalar relativity (spin-free X2C), Gaussian nuclei, density fitting and no spin–orbit coupling. The basis is Dyall's uncontracted all-electron triple-zeta one, to which we added even-tempered diffuse functions, and d and f functions in its gaps. It has no counterpoise correction. Of the functionals, r²SCAN is the main one, and only ωB97M-V has a term for dispersion.", "search": "At each distance r²SCAN searched the spins and the numbers of filled σ, π, δ and φ orbitals, in the like double-zeta basis, with real orbitals and the symmetry C2v. It moved one electron at a time, tried the neighbouring distances' configurations and orbitals, and tried opposite spins on the two atoms. The other methods ranked up to twelve of its configurations within 2 eV of its lowest, in that basis. Its own lowest few and each of theirs were then run in the triple-zeta basis, where each method gives its lowest. They all start from r²SCAN's orbitals, so they can miss a state that it puts higher or lacks, as where Hartree–Fock would part the two spins further, or slide into another of the same symmetry. No solution's stability was tested, so one may be a saddle point, and too high. For each free atom, up to eight within 2 eV were run in every method. A d-block atom was also run from every high-spin filling of its s and d orbitals, and of their hybrids. Under about 100 eV, Hartree–Fock then made a like search of its own for the pair, and gives the lower of its two results. MP2 and CCSD(T) weren't run on that search's states.", "correlated_methods": "CCSD(T) is unrestricted MP2 in the triple-zeta basis, plus the difference between CCSD(T) and MP2 in the double-zeta one, without its highest empty orbitals. For the pair it's the lowest over the configurations that are lowest in r²SCAN, ωB97M-V or MP2. A run with an amplitude over 0.6 has broken down, and isn't counted, for the pair or for an atom. CCSD(T) also needs the same Hartree–Fock determinant in both bases. So under 100 eV it isn't given where a jump in the difference between their MP2 correlation energies suggests otherwise, as at about 0.2% of points. MP2 and CCSD(T) correlate the outer 27 of the 55 electrons, and are given only at distances where a gap still lies between those and the rest. In MP2 tests of four heavy pairs that freeze shallow shells, that raised the repulsion by up to 4% at 20 to 110 eV, and by up to 16% at a few eV.", "formulas": "ZBL, Kr–C and Molière aren't calculations of this pair. They're the general screened Coulomb formulas that simulators of sputtering and implantation use, with the last two on Firsov's screening length, as in SDTrimSP's manual (Mutzke et al., report IPP 2019-02).", "numerical_checks": "A sample of 89 pairs was searched again, about twice as widely. Atoms with open d shells are the hardest to search, and there is one such atom in 39 of those pairs, and two in 14. Of the sample's 1845 distances, the second search was over 0.05 eV lower at 5 (at worst by 0.08 eV, for Mg–La at 2.2 Å, or 4% of its energy of 2.11 eV), and the first at 4 (at worst by 0.12 eV, for Br–Zr at 2 Å, or 7.1% of its energy of -1.67 eV). At 24 test geometries of 12 pairs, a much finer grid, exact integrals on the same density, and dropping fewer nearly dependent functions each moved r²SCAN's repulsion by at most 0.004 eV, and at most 0.7%.", "lab_check": "This sort of pair hasn't been checked against measurements, which we have only for pairs of noble gases. Pairs of noble gases missed our check against 26 curves of 14 pairs, which were fitted to the scattering of fast beams between 1954 and 1974, and mostly come from one review (Leonas, Sov. Phys. Usp. 15, 266 (1973)). At the middles of those curves, from 0.4 to 78 eV, r²SCAN's closest approach is off by a mean 5.4% (the mark was 5%, the signed mean is +3.7% and the worst 13%), CCSD(T)'s by 5.4% and the ZBL formula's by 9.7%. In its changes between pairs, of a mean 0.61 Å, r²SCAN is off by 21% (the mark was a third), with the right sign in 219 of the 222 over 0.1 Å.", "free_atoms_in_r²SCAN": {"B": {"spin": 1, "highest_filled_level_eV": -4.58}, "Sn": {"spin": 2, "highest_filled_level_eV": -4.41}}, "energies_eV": [{"distance_Å": 0.125, "r²SCAN": 11358.3, "LDA": 11350.6, "PBE0": 11356.6, "ωB97M-V": 11358.7, "Hartree–Fock": 11361.9, "MP2": 11357.6, "CCSD(T)": 11358.5, "ZBL": 11644.8, "Kr–C": 11398.4, "Molière": 10917.6}, {"distance_Å": 0.15, "r²SCAN": 8279.0, "LDA": 8271.4, "PBE0": 8277.5, "ωB97M-V": 8279.4, "Hartree–Fock": 8284.5, "MP2": 8279.5, "CCSD(T)": 8280.3, "ZBL": 8432.6, "Kr–C": 8236.1, "Molière": 7903.5}, {"distance_Å": 0.2, "r²SCAN": 4880.6, "LDA": 4872.9, "PBE0": 4880.0, "ωB97M-V": 4881.5, "Hartree–Fock": 4888.6, "MP2": 4883.7, "CCSD(T)": 4884.4, "ZBL": 4860.0, "Kr–C": 4755.8, "Molière": 4600.9}, {"distance_Å": 0.25, "r²SCAN": 3071.8, "LDA": 3065.3, "PBE0": 3071.2, "ωB97M-V": 3072.3, "Hartree–Fock": 3077.9, "MP2": 3073.4, "CCSD(T)": 3074.1, "ZBL": 3041.2, "Kr–C": 2995.5, "Molière": 2947.9}, {"distance_Å": 0.3, "r²SCAN": 2018.7, "LDA": 2013.1, "PBE0": 2018.3, "ωB97M-V": 2019.1, "Hartree–Fock": 2023.4, "MP2": 2019.2, "CCSD(T)": 2019.9, "ZBL": 2011.2, "Kr–C": 1995.8, "Molière": 2015.4}, {"distance_Å": 0.35, "r²SCAN": 1386.4, "LDA": 1381.3, "PBE0": 1386.1, "ωB97M-V": 1386.9, "Hartree–Fock": 1390.6, "MP2": 1386.6, "CCSD(T)": 1387.2, "ZBL": 1385.4, "Kr–C": 1383.5, "Molière": 1442.6}, {"distance_Å": 0.4, "r²SCAN": 993.3, "LDA": 988.4, "PBE0": 993.0, "ωB97M-V": 993.8, "Hartree–Fock": 997.3, "MP2": 993.3, "CCSD(T)": 993.9, "ZBL": 985.1, "Kr–C": 988.1, "Molière": 1067.4}, {"distance_Å": 0.45, "r²SCAN": 736.5, "LDA": 731.8, "PBE0": 736.4, "ωB97M-V": 737.2, "Hartree–Fock": 740.6, "MP2": 736.7, "CCSD(T)": 737.3, "ZBL": 718.8, "Kr–C": 722.6, "Molière": 809.2}, {"distance_Å": 0.5, "r²SCAN": 556.3, "LDA": 551.9, "PBE0": 556.2, "ωB97M-V": 556.9, "Hartree–Fock": 560.7, "MP2": 556.9, "CCSD(T)": 557.4, "ZBL": 535.7, "Kr–C": 538.9, "Molière": 624.9}, {"distance_Å": 0.6, "r²SCAN": 320.3, "LDA": 316.5, "PBE0": 320.1, "ωB97M-V": 320.7, "Hartree–Fock": 323.9, "MP2": 320.4, "CCSD(T)": 321.0, "ZBL": 313.0, "Kr–C": 314.2, "Molière": 387.3}, {"distance_Å": 0.7, "r²SCAN": 187.9, "LDA": 185.0, "PBE0": 187.9, "ωB97M-V": 188.3, "Hartree–Fock": 191.0, "MP2": 187.7, "CCSD(T)": 188.4, "ZBL": 192.5, "Kr–C": 192.5, "Molière": 248.7}, {"distance_Å": 0.8, "r²SCAN": 114.2, "LDA": 111.8, "PBE0": 114.3, "ωB97M-V": 114.5, "Hartree–Fock": 117.1, "MP2": 113.9, "CCSD(T)": 114.6, "ZBL": 123.1, "Kr–C": 122.5, "Molière": 163.6}, {"distance_Å": 0.9, "r²SCAN": 72.01, "LDA": 69.95, "PBE0": 72.13, "ωB97M-V": 72.3, "Hartree–Fock": 74.8, "MP2": 71.74, "CCSD(T)": 72.39, "ZBL": 81.03, "Kr–C": 80.36, "Molière": 109.4}, {"distance_Å": 1.0, "r²SCAN": 46.62, "LDA": 44.79, "PBE0": 46.77, "ωB97M-V": 46.91, "Hartree–Fock": 49.42, "MP2": 46.37, "CCSD(T)": 46.99, "ZBL": 54.63, "Kr–C": 53.95, "Molière": 74.14}, {"distance_Å": 1.1, "r²SCAN": 30.49, "LDA": 28.83, "PBE0": 30.66, "ωB97M-V": 30.81, "Hartree–Fock": 33.32, "MP2": 30.28, "CCSD(T)": 30.85, "ZBL": 37.56, "Kr–C": 36.88, "Molière": 50.76}, {"distance_Å": 1.2, "r²SCAN": 19.75, "LDA": 18.22, "PBE0": 19.93, "ωB97M-V": 20.11, "Hartree–Fock": 22.6, "MP2": 19.59, "CCSD(T)": 20.1, "ZBL": 26.27, "Kr–C": 25.58, "Molière": 35.05}, {"distance_Å": 1.3, "r²SCAN": 12.37, "LDA": 10.95, "PBE0": 12.55, "ωB97M-V": 12.77, "Hartree–Fock": 15.2, "MP2": 12.35, "CCSD(T)": 12.7, "ZBL": 18.66, "Kr–C": 17.95, "Molière": 24.37}, {"distance_Å": 1.4, "r²SCAN": 7.243, "LDA": 5.928, "PBE0": 7.428, "ωB97M-V": 7.679, "Hartree–Fock": 9.922, "MP2": 7.208, "CCSD(T)": 7.537, "ZBL": 13.43, "Kr–C": 12.71, "Molière": 17.04}, {"distance_Å": 1.5, "r²SCAN": 3.713, "LDA": 2.493, "PBE0": 3.896, "ωB97M-V": 4.171, "Hartree–Fock": 6.202, "MP2": 3.731, "CCSD(T)": 3.98, "ZBL": 9.792, "Kr–C": 9.068, "Molière": 11.98}, {"distance_Å": 1.6, "r²SCAN": 1.339, "LDA": 0.204, "PBE0": 1.52, "ωB97M-V": 1.811, "Hartree–Fock": 3.294, "MP2": 1.397, "CCSD(T)": 1.582, "ZBL": 7.223, "Kr–C": 6.51, "Molière": 8.462}, {"distance_Å": 1.8, "r²SCAN": -1.491, "LDA": -2.216, "PBE0": -1.334, "ωB97M-V": -1.044, "Hartree–Fock": -0.092, "MP2": -1.194, "CCSD(T)": -1.004, "ZBL": 4.057, "Kr–C": 3.404, "Molière": 4.268}, {"distance_Å": 2.0, "r²SCAN": -2.727, "LDA": -3.357, "PBE0": -2.546, "ωB97M-V": -2.229, "Hartree–Fock": -1.31, "MP2": -2.343, "CCSD(T)": -2.219, "ZBL": 2.365, "Kr–C": 1.807, "Molière": 2.18}], "closest_approach": {"about": "The turning point of a head-on collision with that energy in the centre-of-mass frame, by interpolating each method's energies.", "values": [{"energy_eV": 1, "distance_Å": {"r²SCAN": 1.618, "LDA": 1.56, "PBE0": 1.627, "ωB97M-V": 1.643, "Hartree–Fock": 1.712, "MP2": 1.622, "CCSD(T)": 1.633, "ZBL": 2.346, "Kr–C": 2.19, "Molière": 2.236}, "formulas'_errors_in_%_of_r²SCAN's_distance": {"ZBL": 45.0, "Kr–C": 35.4, "Molière": 38.2}, "of_the_methods_but_Hartree–Fock": {"spread_in_%_of_r²SCAN's_distance": 5.2, "against_ZBL": "all stop the atoms closer together"}}, {"energy_eV": 3, "distance_Å": {"r²SCAN": 1.526, "LDA": 1.482, "PBE0": 1.533, "ωB97M-V": 1.545, "Hartree–Fock": 1.612, "MP2": 1.527, "CCSD(T)": 1.536, "ZBL": 1.91, "Kr–C": 1.84, "Molière": 1.905}, "formulas'_errors_in_%_of_r²SCAN's_distance": {"ZBL": 25.2, "Kr–C": 20.5, "Molière": 24.8}, "of_the_methods_but_Hartree–Fock": {"spread_in_%_of_r²SCAN's_distance": 4.1, "against_ZBL": "all stop the atoms closer together"}}, {"energy_eV": 10, "distance_Å": {"r²SCAN": 1.342, "LDA": 1.316, "PBE0": 1.345, "ωB97M-V": 1.35, "Hartree–Fock": 1.398, "MP2": 1.341, "CCSD(T)": 1.348, "ZBL": 1.493, "Kr–C": 1.471, "Molière": 1.552}, "formulas'_errors_in_%_of_r²SCAN's_distance": {"ZBL": 11.3, "Kr–C": 9.6, "Molière": 15.7}, "of_the_methods_but_Hartree–Fock": {"spread_in_%_of_r²SCAN's_distance": 2.5, "against_ZBL": "all stop the atoms closer together"}}, {"energy_eV": 30, "distance_Å": {"r²SCAN": 1.104, "LDA": 1.091, "PBE0": 1.105, "ωB97M-V": 1.106, "Hartree–Fock": 1.127, "MP2": 1.102, "CCSD(T)": 1.107, "ZBL": 1.162, "Kr–C": 1.156, "Molière": 1.243}, "formulas'_errors_in_%_of_r²SCAN's_distance": {"ZBL": 5.3, "Kr–C": 4.7, "Molière": 12.6}, "of_the_methods_but_Hartree–Fock": {"spread_in_%_of_r²SCAN's_distance": 1.4, "against_ZBL": "all stop the atoms closer together"}}, {"energy_eV": 100, "distance_Å": {"r²SCAN": 0.828, "LDA": 0.823, "PBE0": 0.828, "ωB97M-V": 0.829, "Hartree–Fock": 0.834, "MP2": 0.828, "CCSD(T)": 0.829, "ZBL": 0.849, "Kr–C": 0.847, "Molière": 0.923}, "formulas'_errors_in_%_of_r²SCAN's_distance": {"ZBL": 2.5, "Kr–C": 2.3, "Molière": 11.4}, "of_the_methods_but_Hartree–Fock": {"spread_in_%_of_r²SCAN's_distance": 0.7, "against_ZBL": "all stop the atoms closer together"}}, {"energy_eV": 300, "distance_Å": {"r²SCAN": 0.612, "LDA": 0.61, "PBE0": 0.612, "ωB97M-V": 0.612, "Hartree–Fock": 0.614, "MP2": 0.612, "CCSD(T)": 0.613, "ZBL": 0.608, "Kr–C": 0.609, "Molière": 0.657}, "formulas'_errors_in_%_of_r²SCAN's_distance": {"ZBL": -0.6, "Kr–C": -0.5, "Molière": 7.3}, "of_the_methods_but_Hartree–Fock": {"spread_in_%_of_r²SCAN's_distance": 0.4, "against_ZBL": "all stop the atoms farther apart"}}, {"energy_eV": 1000, "distance_Å": {"r²SCAN": 0.3989, "LDA": 0.3982, "PBE0": 0.3989, "ωB97M-V": 0.399, "Hartree–Fock": 0.3996, "MP2": 0.3989, "CCSD(T)": 0.399, "ZBL": 0.3977, "Kr–C": 0.3982, "Molière": 0.4114}, "formulas'_errors_in_%_of_r²SCAN's_distance": {"ZBL": -0.3, "Kr–C": -0.2, "Molière": 3.1}, "of_the_methods_but_Hartree–Fock": {"spread_in_%_of_r²SCAN's_distance": 0.2, "against_ZBL": "all stop the atoms farther apart"}}, {"energy_eV": 3000, "distance_Å": {"r²SCAN": 0.2527, "LDA": 0.2525, "PBE0": 0.2527, "ωB97M-V": 0.2527, "Hartree–Fock": 0.2529, "MP2": 0.2528, "CCSD(T)": 0.2528, "ZBL": 0.2516, "Kr–C": 0.2498, "Molière": 0.2479}, "formulas'_errors_in_%_of_r²SCAN's_distance": {"ZBL": -0.5, "Kr–C": -1.1, "Molière": -1.9}, "of_the_methods_but_Hartree–Fock": {"spread_in_%_of_r²SCAN's_distance": 0.1, "against_ZBL": "all stop the atoms farther apart"}}]}, "momentum_transfer_cross_section": {"about": "The classical scattering integral of 1 − cos θ over the impact area, at that energy in the centre-of-mass frame, by our own quadrature. A calculated curve counts only where it's positive, so the pair's attraction is left out. The nuclear stopping is the energy that the moving atom loses to one at rest, integrated over the impact area, and so is that area times half its loss in a head-on collision. It's for the elements' mean masses, and leaves out electronic stopping.", "values": [{"energy_eV": 100, "area_Å²": {"r²SCAN": 2.63, "LDA": 2.59, "PBE0": 2.63, "ωB97M-V": 2.63, "Hartree–Fock": 2.68, "MP2": 2.62, "CCSD(T)": 2.63, "ZBL": 2.77, "Kr–C": 2.76, "Molière": 3.25}, "formulas'_errors_in_%_of_r²SCAN's_area": {"ZBL": 5.5, "Kr–C": 5.1, "Molière": 23.9}, "nuclear_stopping": {"B on Sn": {"energy_in_the_laboratory_eV": 109, "eV_Å²": {"r²SCAN": 43.8, "ZBL": 46.2}}, "Sn on B": {"energy_in_the_laboratory_eV": 1198, "eV_Å²": {"r²SCAN": 481.0, "ZBL": 508.0}}}}, {"energy_eV": 300, "area_Å²": {"r²SCAN": 1.47, "LDA": 1.46, "PBE0": 1.47, "ωB97M-V": 1.47, "Hartree–Fock": 1.48, "MP2": 1.47, "CCSD(T)": 1.47, "ZBL": 1.48, "Kr–C": 1.48, "Molière": 1.75}, "formulas'_errors_in_%_of_r²SCAN's_area": {"ZBL": 0.9, "Kr–C": 1.0, "Molière": 19.3}, "nuclear_stopping": {"B on Sn": {"energy_in_the_laboratory_eV": 327, "eV_Å²": {"r²SCAN": 73.5, "ZBL": 74.2}}, "Sn on B": {"energy_in_the_laboratory_eV": 3594, "eV_Å²": {"r²SCAN": 807.0, "ZBL": 815.0}}}}, {"energy_eV": 1000, "area_Å²": {"r²SCAN": 0.684, "LDA": 0.68, "PBE0": 0.683, "ωB97M-V": 0.684, "Hartree–Fock": 0.686, "MP2": 0.684, "CCSD(T)": 0.684, "ZBL": 0.669, "Kr–C": 0.671, "Molière": 0.75}, "formulas'_errors_in_%_of_r²SCAN's_area": {"ZBL": -2.2, "Kr–C": -1.8, "Molière": 9.7}, "nuclear_stopping": {"B on Sn": {"energy_in_the_laboratory_eV": 1091, "eV_Å²": {"r²SCAN": 114.0, "ZBL": 112.0}}, "Sn on B": {"energy_in_the_laboratory_eV": 11981, "eV_Å²": {"r²SCAN": 1250.0, "ZBL": 1230.0}}}}, {"energy_eV": 3000, "area_Å²": {"r²SCAN": 0.289, "LDA": 0.289, "PBE0": 0.289, "ωB97M-V": 0.289, "Hartree–Fock": 0.29, "MP2": 0.289, "CCSD(T)": 0.289, "ZBL": 0.287, "Kr–C": 0.286, "Molière": 0.293}, "formulas'_errors_in_%_of_r²SCAN's_area": {"ZBL": -0.8, "Kr–C": -1.3, "Molière": 1.4}, "nuclear_stopping": {"B on Sn": {"energy_in_the_laboratory_eV": 3273, "eV_Å²": {"r²SCAN": 145.0, "ZBL": 144.0}}, "Sn on B": {"energy_in_the_laboratory_eV": 35944, "eV_Å²": {"r²SCAN": 1590.0, "ZBL": 1580.0}}}}]}, "electronic_states": {"about": "In r²SCAN. The screening is the energy as a share of the bare nuclei's repulsion. The spin is the excess of electrons with one spin over those with the other, or 2S. Where S² is well over S(S + 1), the determinant mixes several spin states, and its spin needn't be the true ground state's. Other methods' spins are given where their lowest configuration's differs. A dipole is positive if the second atom's end is. The next configuration's energy is over the lowest's, and is given only where one that was run lies within 1 eV. It has to differ in its numbers of σ, π, δ or φ electrons, or of doubly filled orbitals.", "values": [{"distance_Å": 0.125, "screening": 0.394, "electrons": "23 σ, 24 π, 8 δ", "spin": 1, "S²": 0.75, "highest_filled_level_eV": -1.34, "dipole_D": 0.94, "starts_tried": 8}, {"distance_Å": 0.15, "screening": 0.345, "electrons": "23 σ, 24 π, 8 δ", "spin": 1, "S²": 0.75, "highest_filled_level_eV": -6.28, "dipole_D": -0.24, "starts_tried": 6}, {"distance_Å": 0.2, "screening": 0.271, "electrons": "24 σ, 23 π, 8 δ", "spin": 1, "S²": 0.76, "highest_filled_level_eV": -6.72, "dipole_D": -0.73, "next_configuration_eV": 0.31, "starts_tried": 6}, {"distance_Å": 0.25, "screening": 0.213, "electrons": "23 σ, 24 π, 8 δ", "spin": 1, "S²": 0.76, "highest_filled_level_eV": -6.81, "dipole_D": 0.67, "next_configuration_eV": 0.35, "starts_tried": 6}, {"distance_Å": 0.3, "screening": 0.168, "electrons": "23 σ, 24 π, 8 δ", "spin": 1, "S²": 0.75, "highest_filled_level_eV": -6.92, "dipole_D": 0.5, "starts_tried": 6}, {"distance_Å": 0.35, "screening": 0.135, "electrons": "23 σ, 24 π, 8 δ", "spin": 1, "S²": 0.75, "highest_filled_level_eV": -6.99, "dipole_D": 0.11, "starts_tried": 6}, {"distance_Å": 0.4, "screening": 0.11, "electrons": "23 σ, 24 π, 8 δ", "spin": 1, "S²": 0.75, "highest_filled_level_eV": -6.93, "dipole_D": -0.39, "starts_tried": 6}, {"distance_Å": 0.45, "screening": 0.0921, "electrons": "23 σ, 24 π, 8 δ", "spin": 1, "S²": 0.75, "highest_filled_level_eV": -6.72, "dipole_D": -0.64, "starts_tried": 6}, {"distance_Å": 0.5, "screening": 0.0773, "electrons": "24 σ, 23 π, 8 δ", "spin": 1, "S²": 0.76, "highest_filled_level_eV": -5.99, "dipole_D": -2.22, "starts_tried": 6}, {"distance_Å": 0.6, "screening": 0.0534, "electrons": "24 σ, 23 π, 8 δ", "spin": 1, "S²": 0.76, "highest_filled_level_eV": -5.92, "dipole_D": -1.03, "starts_tried": 6}, {"distance_Å": 0.7, "screening": 0.0365, "electrons": "24 σ, 23 π, 8 δ", "spin": 1, "S²": 0.76, "highest_filled_level_eV": -6.14, "dipole_D": -0.52, "starts_tried": 6}, {"distance_Å": 0.8, "screening": 0.0254, "electrons": "24 σ, 23 π, 8 δ", "spin": 1, "S²": 0.76, "highest_filled_level_eV": -6.38, "dipole_D": -0.03, "starts_tried": 6}, {"distance_Å": 0.9, "screening": 0.018, "electrons": "24 σ, 23 π, 8 δ", "spin": 1, "S²": 0.76, "highest_filled_level_eV": -6.55, "dipole_D": 0.44, "next_configuration_eV": 0.68, "starts_tried": 6}, {"distance_Å": 1.0, "screening": 0.0129, "electrons": "24 σ, 23 π, 8 δ", "spin": 1, "S²": 0.76, "highest_filled_level_eV": -6.6, "dipole_D": 0.8, "next_configuration_eV": 0.4, "starts_tried": 6}, {"distance_Å": 1.1, "screening": 0.00932, "electrons": "24 σ, 23 π, 8 δ", "spin": 1, "S²": 0.76, "highest_filled_level_eV": -6.53, "dipole_D": 1.01, "next_configuration_eV": 0.37, "starts_tried": 6}, {"distance_Å": 1.2, "screening": 0.00658, "electrons": "24 σ, 23 π, 8 δ", "spin": 1, "S²": 0.76, "highest_filled_level_eV": -6.36, "dipole_D": 1.06, "next_configuration_eV": 0.53, "starts_tried": 6}, {"distance_Å": 1.3, "screening": 0.00447, "electrons": "24 σ, 23 π, 8 δ", "spin": 1, "S²": 0.76, "highest_filled_level_eV": -6.13, "dipole_D": 1.03, "next_configuration_eV": 0.83, "starts_tried": 9}, {"distance_Å": 1.4, "screening": 0.00282, "electrons": "24 σ, 23 π, 8 δ", "spin": 1, "S²": 0.76, "highest_filled_level_eV": -5.89, "dipole_D": 0.98, "starts_tried": 11}, {"distance_Å": 1.5, "screening": 0.00155, "electrons": "24 σ, 23 π, 8 δ", "spin": 1, "S²": 0.76, "highest_filled_level_eV": -5.65, "dipole_D": 0.95, "next_configuration_eV": 0.99, "starts_tried": 12}, {"distance_Å": 1.6, "screening": 0.000595, "electrons": "24 σ, 23 π, 8 δ", "spin": 1, "S²": 0.78, "highest_filled_level_eV": -5.41, "dipole_D": 0.93, "spin_in_other_methods": {"Hartree–Fock": 3}, "next_configuration_eV": 0.43, "starts_tried": 12}, {"distance_Å": 1.8, "screening": -0.000745, "electrons": "25 σ, 22 π, 8 δ", "spin": 3, "S²": 3.75, "highest_filled_level_eV": -5.15, "dipole_D": 0.79, "next_configuration_eV": 0.35, "starts_tried": 14}, {"distance_Å": 2.0, "screening": -0.00152, "electrons": "25 σ, 22 π, 8 δ", "spin": 3, "S²": 3.75, "highest_filled_level_eV": -5.34, "dipole_D": 1.06, "next_configuration_eV": 0.85, "starts_tried": 16}]}, "convergence_with_the_basis": [{"distance_Å": 0.25, "r²SCAN_eV": {"double_zeta": 3077.6, "triple_zeta": 3071.8, "quadruple_zeta": 3070.7}, "triple_over_quadruple_in_%": 0.0}, {"distance_Å": 0.6, "r²SCAN_eV": {"double_zeta": 323.5, "triple_zeta": 320.3, "quadruple_zeta": 319.8}, "triple_over_quadruple_in_%": 0.1}, {"distance_Å": 1.1, "r²SCAN_eV": {"double_zeta": 31.18, "triple_zeta": 30.49, "quadruple_zeta": 30.4}, "triple_over_quadruple_in_%": 0.3}, {"distance_Å": 1.5, "r²SCAN_eV": {"double_zeta": 3.889, "triple_zeta": 3.713, "quadruple_zeta": 3.688}, "triple_over_quadruple_in_%": 0.7}], "against_VASP": {"about": "How close VASP's PAW files can come. These are other runs than those above: r²SCAN without spin and with Fermi smearing of 0.3 eV, for the pair and its atoms, so that both codes treat spin and occupations alike. The values are free energies. VASP had its PBE-made files, a cubic box of 11 Å and the stated cutoff. Its error is against PySCF with all electrons, and includes those of its frozen cores, its overlapping spheres, its cutoff and its box, and that of PySCF's basis. The box's reached 3.5% in tests with Cs, at 3 eV. VASP's error is given as a percentage only where the all-electron repulsion is over 3 eV. A null is a run that didn't converge or finish, as VASP's may not where its spheres overlap far.", "values": [{"distance_Å": 0.7, "all_electrons_eV": 187.7, "VASP_eV": {"B and Sn at 400 eV": 100.4, "B and Sn_d at 400 eV": 174.9, "B_h_GW and Sn_sv_GW at 900 eV": 138.0}, "error_in_%": {"B and Sn at 400 eV": -46.5, "B and Sn_d at 400 eV": -6.8, "B_h_GW and Sn_sv_GW at 900 eV": -26.5}}, {"distance_Å": 0.8, "all_electrons_eV": 114.0, "VASP_eV": {"B and Sn at 400 eV": 73.88, "B and Sn_d at 400 eV": 114.6, "B_h_GW and Sn_sv_GW at 900 eV": 92.51}, "error_in_%": {"B and Sn at 400 eV": -35.2, "B and Sn_d at 400 eV": 0.6, "B_h_GW and Sn_sv_GW at 900 eV": -18.8}}, {"distance_Å": 0.9, "all_electrons_eV": 71.75, "VASP_eV": {"B and Sn at 400 eV": 54.17, "B and Sn_d at 400 eV": 74.84, "B_h_GW and Sn_sv_GW at 900 eV": 63.98}, "error_in_%": {"B and Sn at 400 eV": -24.5, "B and Sn_d at 400 eV": 4.3, "B_h_GW and Sn_sv_GW at 900 eV": -10.8}}, {"distance_Å": 1.0, "all_electrons_eV": 46.34, "VASP_eV": {"B and Sn at 400 eV": 39.38, "B and Sn_d at 400 eV": 49.09, "B_h_GW and Sn_sv_GW at 900 eV": 44.27}, "error_in_%": {"B and Sn at 400 eV": -15.0, "B and Sn_d at 400 eV": 5.9, "B_h_GW and Sn_sv_GW at 900 eV": -4.5}}, {"distance_Å": 1.1, "all_electrons_eV": 30.22, "VASP_eV": {"B and Sn at 400 eV": 28.21, "B and Sn_d at 400 eV": 32.25, "B_h_GW and Sn_sv_GW at 900 eV": 29.95}, "error_in_%": {"B and Sn at 400 eV": -6.7, "B and Sn_d at 400 eV": 6.7, "B_h_GW and Sn_sv_GW at 900 eV": -0.9}}, {"distance_Å": 1.2, "all_electrons_eV": 19.52, "VASP_eV": {"B and Sn at 400 eV": 19.67, "B and Sn_d at 400 eV": 20.81, "B_h_GW and Sn_sv_GW at 900 eV": 19.56}, "error_in_%": {"B and Sn at 400 eV": 0.8, "B and Sn_d at 400 eV": 6.6, "B_h_GW and Sn_sv_GW at 900 eV": 0.2}}, {"distance_Å": 1.3, "all_electrons_eV": 12.17, "VASP_eV": {"B and Sn at 400 eV": 13.04, "B and Sn_d at 400 eV": 12.83, "B_h_GW and Sn_sv_GW at 900 eV": 12.19}, "error_in_%": {"B and Sn at 400 eV": 7.1, "B and Sn_d at 400 eV": 5.4, "B_h_GW and Sn_sv_GW at 900 eV": 0.1}}, {"distance_Å": 1.4, "all_electrons_eV": 7.061, "VASP_eV": {"B and Sn at 400 eV": 7.91, "B and Sn_d at 400 eV": 7.312, "B_h_GW and Sn_sv_GW at 900 eV": 7.043}, "error_in_%": {"B and Sn at 400 eV": 12.0, "B and Sn_d at 400 eV": 3.6, "B_h_GW and Sn_sv_GW at 900 eV": -0.2}}, {"distance_Å": 1.5, "all_electrons_eV": 3.533, "VASP_eV": {"B and Sn at 400 eV": 4.131, "B and Sn_d at 400 eV": 3.593, "B_h_GW and Sn_sv_GW at 900 eV": 3.51}, "error_in_%": {"B and Sn at 400 eV": 16.9, "B and Sn_d at 400 eV": 1.7, "B_h_GW and Sn_sv_GW at 900 eV": -0.7}}, {"distance_Å": 1.6, "all_electrons_eV": 1.149, "VASP_eV": {"B and Sn at 400 eV": 1.508, "B and Sn_d at 400 eV": 1.14, "B_h_GW and Sn_sv_GW at 900 eV": 1.13}}, {"distance_Å": 1.8, "all_electrons_eV": -1.416, "VASP_eV": {"B and Sn at 400 eV": -1.304, "B and Sn_d at 400 eV": -1.437, "B_h_GW and Sn_sv_GW at 900 eV": -1.426}}]}, "run_times": ["a free atom's levels in PySCF, in r²SCAN and then Hartree–Fock, to choose its frozen core, 2 runs (1 atoms): 2 to 9 s each on 16 vCPUs (AMD EPYC).", "all-electron runs of a free atom in PySCF: a search of its configurations in r²SCAN, and then LDA, PBE0, ωB97M-V, Hartree–Fock, MP2 and CCSD(T), 2 runs (1 atoms): 6 to 44 s each on 16 vCPUs (AMD EPYC).", "all-electron runs of the pair at each distance in PySCF: a search of its configurations in r²SCAN, and then LDA, PBE0, ωB97M-V, Hartree–Fock, MP2 and CCSD(T) (2 atoms): 1,413 s on 32 vCPUs (AMD EPYC).", "a search of the pair's configurations, in all-electron Hartree–Fock in PySCF (2 atoms): 286 s on 16 vCPUs (AMD EPYC).", "all-electron r²SCAN single points without spin in PySCF, of the pair and its atoms (2 atoms): 73 s on 16 vCPUs (AMD EPYC)."]}